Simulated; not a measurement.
{"film": "amorphous Ga₂O₃", "defect": "an oxygen vacancy", "method": "Plane-wave PAW DFT in VASP 6.6.1, with the potentials In_d, Ga_d_GW, Zn, O and H, at 450 eV, in a periodic amorphous cell of about 72 metal atoms, made self-consistent at the one k-point (¼, ¼, ¼). Each run begins with a rough one in PBEsol, which in a charged cell gives a BRMIX warning, as it starts from neutral atoms. Every run is a single point at a structure that r²SCAN relaxed in our DFT code, in a cell that a learned potential had quenched. A defect's structure is a minimum from a search about one site. It needn't be the lowest there, nor its charge the stable one. The cell has one defect for about 100 O, and a uniform background cancels any charge. Its O are matched to the perfect film's by the least movement, which also names any vacant site, and a distance from the defect is from the nearest of that site and its H. The O K edge is the absorption of X-rays by one O's 1s electron, in the dipole approximation, as the mean of three polarisations. The cell is made self-consistent, without spin, with a whole 1s electron or half of one taken from that O and from the cell, in the meta-GGA r²SCAN or LAK. With that density held, the empty levels are found at four special k-points. A line's energy is its level, plus the cost in total energy of the whole hole in the same functional, plus one constant for each method, which puts crystalline ZnO's highest peak at 537.6 eV, the median of seven published spectra, which span 1.1 eV. Lines are Gaussians, 1 eV wide at half height, and there are no vibrations or excitations of a second electron. Everything is for 528 to 548 eV. The edge is where the cross-section first reaches 0.25 Mb, the mean energy is weighted by it, and a peak is a maximum that stands out by 3% of the highest. An initial-state shift is the depth of r²SCAN's 1s level with no hole, less the mean in the perfect cell. For that, the levels of the half of the atoms that lie furthest from the defect are aligned with the perfect cell's. The O is the hydroxyl's, or at a vacancy the one within 4 Å whose level the vacancy changes most, up or down. It's compared with the O at the same site of the perfect film. A film's spectrum would be the mean over all its O. In, Ga and Zn count as bonded to O within 2.65, 2.35 and 2.5 Å, and to H within 2.45, 2.2 and 2.25, and H to O within 1.3. Sites with no such form, which can be most of them, give no value. Two sites that lead to one form count once, and a quantity is over those that have it in all its methods.", "film's_making": "The film is modelled by 8 cubic, periodic and stoichiometric cells of 180 atoms, with no surface and no hydrogen of their own. A learned potential cooled each from a melt, at 10 K/ps from 1,900 to 700 K, at no pressure. r²SCAN relaxed the cells to zero pressure, though a cube keeps a shear stress of about 1 GPa, and aged them: it put a vacancy (neutral, and +2) or a proton at each O, or a hydride beside each metal atom, relaxed, undid that and relaxed again, and kept any form that was over 0.04 eV lower with no O–O or metal–metal bond. A wider search can still find lower ones. A sputtered or ALD film isn't made so, and its structure may differ.", "known_errors": "At three sites in r²SCAN with a whole hole, a 3×3×3 mesh in place of the four k-points changed the cross-section by 1% on average, and moved the edge and peaks by at most 0.1 eV, though a faint peak can come or go. No larger cell was tried, and no second code has repeated a spectrum.", "lab_check": "Six measured peaks of crystalline β-Ga₂O₃, In₂O₃ and Mg(OH)₂ were compared with our nearest ones. On the scale that we had fixed beforehand, from the highest peaks of ZnO and MgO, r²SCAN's with a whole hole were 1.0 eV off on average, or 30% of the peaks' spacing, which misses our bar of 15%. That matched different peaks of MgO, so after seeing the spectra we set the scale here on ZnO alone. On it the miss is 0.5 eV (15%) with a whole hole in either functional, which is no fresh test. Half a hole does as well on the oxides, but gives no separate first peak in the hydroxide. The heights weren't checked, and we found no measured spectrum of a film like these or of a defect.", "summary_of": "O K edges", "density_g/cm³": 5.26, "cells": 8, "the change from the perfect film in the edge of the most changed O within 4 Å at charge +2, in eV": {"values": 39, "how_many_of_those_are_of_a_form_that": {"lies over another that a wider search found at its site": 10, "leaves a lasting rearrangement of the film": 15, "relaxes to another structure in HSE06": 2}, "mean": {"r²SCAN, whole hole": -0.01, "r²SCAN, half a hole": -0.06, "LAK, whole hole": -0.04}, "standard_deviation": {"r²SCAN, whole hole": 0.61, "r²SCAN, half a hole": 0.59, "LAK, whole hole": 0.62}, "least": {"r²SCAN, whole hole": -2.52, "r²SCAN, half a hole": -2.34, "LAK, whole hole": -2.58}, "mean_by_the_atom's_neighbours,_or_for_a_hydroxyl's_H_by_its_O's": {"Ga3 (34 values)": {"r²SCAN, whole hole": 0.12, "r²SCAN, half a hole": 0.07, "LAK, whole hole": 0.09}, "Ga4 (3 values)": {"r²SCAN, whole hole": -0.39, "r²SCAN, half a hole": -0.45, "LAK, whole hole": -0.45}}}, "the change from the perfect film in the edge of the most changed O within 4 Å at charge 0, in eV": {"values": 33, "how_many_of_those_are_of_a_form_that": {"leaves a lasting rearrangement of the film": 6, "lies over another that a wider search found at its site": 1}, "mean": {"r²SCAN, whole hole": -0.35, "r²SCAN, half a hole": -0.41, "LAK, whole hole": -0.36}, "standard_deviation": {"r²SCAN, whole hole": 0.43, "r²SCAN, half a hole": 0.45, "LAK, whole hole": 0.42}, "least": {"r²SCAN, whole hole": -1.22, "r²SCAN, half a hole": -1.25, "LAK, whole hole": -1.17}, "most": {"r²SCAN, whole hole": 0.69, "r²SCAN, half a hole": 0.74, "LAK, whole hole": 0.64}, "mean_by_the_atom's_neighbours,_or_for_a_hydroxyl's_H_by_its_O's": {"Ga3 (28 values)": {"r²SCAN, whole hole": -0.31, "r²SCAN, half a hole": -0.37, "LAK, whole hole": -0.31}, "Ga4 (3 values)": {"r²SCAN, whole hole": -0.27, "r²SCAN, half a hole": -0.42, "LAK, whole hole": -0.3}}}, "the change from the perfect film in the mean energy of the most changed O within 4 Å at charge +2, in eV": {"values": 39, "how_many_of_those_are_of_a_form_that": {"lies over another that a wider search found at its site": 10, "leaves a lasting rearrangement of the film": 15, "relaxes to another structure in HSE06": 2}, "mean": {"r²SCAN, whole hole": -0.18, "r²SCAN, half a hole": -0.19, "LAK, whole hole": -0.19}, "standard_deviation": {"r²SCAN, whole hole": 0.31, "r²SCAN, half a hole": 0.34, "LAK, whole hole": 0.31}, "least": {"r²SCAN, whole hole": -1.09, "r²SCAN, half a hole": -1.09, "LAK, whole hole": -1.1}, "most": {"r²SCAN, whole hole": 0.55, "LAK, whole hole": 0.56}, "mean_by_the_atom's_neighbours,_or_for_a_hydroxyl's_H_by_its_O's": {"Ga3 (34 values)": {"r²SCAN, whole hole": -0.14, "r²SCAN, half a hole": -0.14, "LAK, whole hole": -0.15}, "Ga4 (3 values)": {"r²SCAN, whole hole": -0.57, "r²SCAN, half a hole": -0.61, "LAK, whole hole": -0.59}}}, "the change from the perfect film in the mean energy of the most changed O within 4 Å at charge 0, in eV": {"values": 33, "how_many_of_those_are_of_a_form_that": {"leaves a lasting rearrangement of the film": 6, "lies over another that a wider search found at its site": 1}, "mean": {"r²SCAN, whole hole": -0.1, "r²SCAN, half a hole": -0.18, "LAK, whole hole": -0.11}, "standard_deviation": {"r²SCAN, whole hole": 0.2, "r²SCAN, half a hole": 0.23, "LAK, whole hole": 0.2}, "least": {"r²SCAN, whole hole": -0.59, "r²SCAN, half a hole": -0.61, "LAK, whole hole": -0.59}, "most": {"r²SCAN, whole hole": 0.31, "r²SCAN, half a hole": 0.33, "LAK, whole hole": 0.28}, "mean_by_the_atom's_neighbours,_or_for_a_hydroxyl's_H_by_its_O's": {"Ga3 (28 values)": {"r²SCAN, whole hole": -0.09, "r²SCAN, half a hole": -0.17, "LAK, whole hole": -0.1}, "Ga4 (3 values)": {"r²SCAN, whole hole": -0.09, "r²SCAN, half a hole": -0.24, "LAK, whole hole": -0.1}}}, "the edge of the most changed O within 4 Å at charge +2, in eV": {"values": 39, "how_many_of_those_are_of_a_form_that": {"lies over another that a wider search found at its site": 10, "leaves a lasting rearrangement of the film": 15, "relaxes to another structure in HSE06": 2}, "mean": {"r²SCAN, whole hole": 532.61, "r²SCAN, half a hole": 532.68, "LAK, whole hole": 532.53}, "standard_deviation": {"r²SCAN, whole hole": 0.55, "r²SCAN, half a hole": 0.57, "LAK, whole hole": 0.56}, "least": {"r²SCAN, whole hole": 530.46, "r²SCAN, half a hole": 530.69, "LAK, whole hole": 530.34}, "most": {"r²SCAN, whole hole": 533.46, "r²SCAN, half a hole": 533.62, "LAK, whole hole": 533.39}, "mean_by_the_atom's_neighbours,_or_for_a_hydroxyl's_H_by_its_O's": {"Ga3 (34 values)": {"r²SCAN, whole hole": 532.73, "r²SCAN, half a hole": 532.81, "LAK, whole hole": 532.65}, "Ga4 (3 values)": {"r²SCAN, whole hole": 532.35, "r²SCAN, half a hole": 532.36, "LAK, whole hole": 532.25}}}, "the edge of the most changed O within 4 Å at charge 0, in eV": {"values": 33, "how_many_of_those_are_of_a_form_that": {"leaves a lasting rearrangement of the film": 6, "lies over another that a wider search found at its site": 1}, "mean": {"r²SCAN, whole hole": 532.54, "r²SCAN, half a hole": 532.59, "LAK, whole hole": 532.48}, "standard_deviation": {"r²SCAN, whole hole": 0.44, "r²SCAN, half a hole": 0.47, "LAK, whole hole": 0.45}, "least": {"r²SCAN, whole hole": 531.52, "r²SCAN, half a hole": 531.8, "LAK, whole hole": 531.53}, "most": {"r²SCAN, whole hole": 533.29, "r²SCAN, half a hole": 533.69, "LAK, whole hole": 533.27}, "mean_by_the_atom's_neighbours,_or_for_a_hydroxyl's_H_by_its_O's": {"Ga3 (28 values)": {"r²SCAN, whole hole": 532.6, "r²SCAN, half a hole": 532.66, "LAK, whole hole": 532.55}, "Ga4 (3 values)": {"r²SCAN, whole hole": 532.49, "r²SCAN, half a hole": 532.37, "LAK, whole hole": 532.42}}}, "the mean energy of the most changed O within 4 Å at charge +2, in eV": {"values": 39, "how_many_of_those_are_of_a_form_that": {"lies over another that a wider search found at its site": 10, "leaves a lasting rearrangement of the film": 15, "relaxes to another structure in HSE06": 2}, "mean": {"r²SCAN, whole hole": 538.75, "r²SCAN, half a hole": 539.18, "LAK, whole hole": 538.71}, "standard_deviation": {"r²SCAN, whole hole": 0.22, "r²SCAN, half a hole": 0.24, "LAK, whole hole": 0.22}, "most": {"r²SCAN, whole hole": 539.14, "r²SCAN, half a hole": 539.62, "LAK, whole hole": 539.11}, "mean_by_the_atom's_neighbours,_or_for_a_hydroxyl's_H_by_its_O's": {"Ga3 (34 values)": {"r²SCAN, whole hole": 538.78, "r²SCAN, half a hole": 539.21, "LAK, whole hole": 538.74}, "Ga4 (3 values)": {"r²SCAN, whole hole": 538.57, "r²SCAN, half a hole": 538.95, "LAK, whole hole": 538.55}}}, "the mean energy of the most changed O within 4 Å at charge 0, in eV": {"values": 33, "how_many_of_those_are_of_a_form_that": {"leaves a lasting rearrangement of the film": 6, "lies over another that a wider search found at its site": 1}, "mean": {"r²SCAN, whole hole": 538.79, "r²SCAN, half a hole": 539.19, "LAK, whole hole": 538.76}, "standard_deviation": {"r²SCAN, whole hole": 0.27, "r²SCAN, half a hole": 0.3, "LAK, whole hole": 0.27}, "least": {"r²SCAN, whole hole": 538.25, "r²SCAN, half a hole": 538.6, "LAK, whole hole": 538.23}, "most": {"r²SCAN, whole hole": 539.21, "r²SCAN, half a hole": 539.6, "LAK, whole hole": 539.22}, "mean_by_the_atom's_neighbours,_or_for_a_hydroxyl's_H_by_its_O's": {"Ga3 (28 values)": {"r²SCAN, whole hole": 538.8, "r²SCAN, half a hole": 539.21, "LAK, whole hole": 538.78}, "Ga4 (3 values)": {"r²SCAN, whole hole": 538.87, "r²SCAN, half a hole": 539.18, "LAK, whole hole": 538.85}}}}